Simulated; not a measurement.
{"property": "XPS core-level shifts at a defect", "host": "silicon", "formula": "Si", "space_group": "Fd-3m", "defect": "Sn on a site of Si next to an interstitial Cu", "symbol": "Sn_Si–Cu_i(+1)", "charge": 1, "series": ["Core-level shifts of Sn in silicon", "Core-level shifts of Cu in silicon", "Core-level shifts of the host's atoms around a guest on a site of Si next to an interstitial Cu in silicon"], "method": "Every value is calculated by DFT, and not measured, in the plane-wave PAW program VASP 6.6.1. The cell has 216 sites, on a lattice from r²SCAN in our DFT code, with one mean-value k-point, a cutoff of 320 eV, a finer grid for the density than usual and the PAW files Cu, Si_GW and Sn_d. The start is the lowest state of this charge in an earlier search of many sites, shapes and spins, in r²SCAN and HSE06. Its relaxation is in the meta-GGA r²SCAN, as a closed shell. That state's bonds, charges and core levels are used to choose at most three atoms, within 5.5 Å of the defect. On that structure, r²SCAN, the screened hybrid HSE06 and the GGA PBEsol give each one's binding energy as the difference of two total energies (ΔSCF), without and with a whole core hole. Its electron leaves the cell, the valence electrons relax, and the atoms and the other core electrons are held. The hole has no spin, and there is no spin–orbit coupling. Such an energy holds a constant of the PAW file, so only its shift is given, from a reference in the same supercell. Our own code aligns each cell with the perfect one by its far atoms' core levels, and takes out the potential of a charged defect's images, as Kumagai and Oba's point charges (Phys. Rev. B 89, 195205) in the crystal's calculated static permittivity. The warm-ups start from neutral atoms' density, which in a charged cell draws a harmless warning from VASP's mixer (BRMIX).", "definitions": "A positive shift is to a higher binding energy. It's that between two peaks of one sample, with one Fermi level, in the limit of few defects. A defect that moves the Fermi level also moves all the peaks together, which isn't counted. A charged defect's own potential is counted, with no screening by free carriers or by a nearby defect of the other sign. The initial-state part is from the Kohn–Sham core level in the ground state, and the screening part is the rest, which is negative where the electrons screen the hole better than at the reference. The final state is the one that an SCF with a closed shell reached, and there are no satellites, widths or intensities. Few atoms lie beside a dilute defect, so a shift doesn't show that its peak could be seen. A small v is a vacancy.", "lab_check": "This method missed its lab check, whose mark was a mean miss of 25%. On 36 shifts of a host's atom with one or two known bonds changed, r²SCAN's mean miss was 0.63 eV, or 56% of the measured shifts' mean size (59% in HSE06 and 52% in PBEsol). Of the 34 that were measured at 0.3 eV or more, it gave 33 the right sign and 1 almost no shift, but it gave the smaller shift of Si–H in silicon the wrong sign. All are lines of O, C, Si, Ge or As, so no metal's line was checked, and none was measured at a lone defect in a bulk crystal. They are of the same bond at a surface, at an interface or in a film, where its strain, screening and charge differ. Our shift was too large in 13 of the 14 where our defect was charged (mostly O–H), and too small in 15 of the 22 where it was neutral. On 6 shifts between two forms of a guest, mostly in heavily doped or implanted samples, r²SCAN's mean miss was 2.55 eV (89%), with every sign right. Most of that miss is from two shifts in SiO₂ between forms of opposite charge, which it made about 2.5 times too large.", "known_error": "In our tests in r²SCAN, a cell about twice as large moved 35 shifts at 16 charged defects by a mean 0.02 eV (1.5% of their mean size) and at most 0.08, and 12 shifts at 6 neutral ones by a mean 0.04 eV (6%) and at most 0.15, at a deep defect in silicon. A cutoff of 600 eV with harder PAW files for the light elements moved 20 shifts by a mean 0.01 eV (0.7%). Like atoms' core levels in the perfect cells differ by up to 0.04 eV, and mostly by under 0.01, so a shift of under 0.1 eV means little. Searching 61 defects again, with three times the random moves, found a lower state at 7 of their 183 stable charges (4%).", "notes": ["With one k-point, atoms that should be alike beside a deep defect in silicon can differ in their places and shifts, and the most shifted of them is the one given. ", "In our tests on a few gas molecules, the frozen core of this PAW file for Si made Si 2p shifts about 10% larger than all-electron ΔSCF's in PySCF with bonds to F or Cl, and about 20% with bonds to O."], "lines": [{"line": "Sn 3d", "atom": "Sn1", "which": "the defect's own Sn", "neighbours_in_r²SCAN": "4 Si at 2.53 to 2.59 Å and 1 Cu at 2.77 Å", "against": "the line of Sn_Si(0) in the same crystal", "shift_eV": {"r²SCAN": 0.43, "HSE06": 0.45, "PBEsol": 0.41}, "agreement_between_methods": "The three methods agree on the sign. They span 0.04 eV, or 9% of their mean size.", "parts_in_r²SCAN_eV": {"initial_state": 0.46, "screening": -0.03}, "alignment_and_images_included_in_r²SCAN_eV": 0.24, "reference_sites_in_r²SCAN": [{"neighbours": "4 Si at 2.53 Å"}]}, {"line": "Cu 2p", "atom": "Cu2", "which": "the defect's own Cu", "neighbours_in_r²SCAN": "9 Si at 2.43 to 2.78 Å and 1 Sn at 2.77 Å", "against": "the line of Cu_i(+1) in the same crystal", "shift_eV": {"r²SCAN": -0.07, "HSE06": -0.07, "PBEsol": -0.07}, "agreement_between_methods": "The three methods agree that it's within 0.1 eV of zero. They span 0.00 eV.", "parts_in_r²SCAN_eV": {"initial_state": -0.11, "screening": 0.04}, "alignment_and_images_included_in_r²SCAN_eV": 0.03, "reference_sites_in_r²SCAN": [{"neighbours": "10 Si at 2.41 to 2.77 Å"}]}, {"line": "Si 2p", "atom": "Si6", "which": "the Si whose bonds the defect changes most, or one of several such, which is on or near a site of its own, 2.5 Å from the nearest part of the defect", "neighbours_in_r²SCAN": "3 Si at 2.34 to 2.37 Å, 1 Cu at 2.47 Å and 1 Sn at 2.59 Å", "against": "the line of Si in the perfect crystal", "shift_eV": {"r²SCAN": 0.36, "HSE06": 0.37, "PBEsol": 0.34}, "agreement_between_methods": "The three methods agree on the sign. They span 0.03 eV, or 8% of their mean size.", "parts_in_r²SCAN_eV": {"initial_state": 0.44, "screening": -0.08}, "alignment_and_images_included_in_r²SCAN_eV": 0.27, "reference_sites_in_r²SCAN": [{"neighbours": "4 Si at 2.36 Å"}]}], "structure_in_r²SCAN": {"shape": "One Sn lies on a 4-fold site of Si, with 4 Si at 2.53 to 2.59 Å and 1 Cu at 2.77 Å. One Cu lies between the sites, with 9 Si at 2.43 to 2.78 Å and 1 Sn at 2.77 Å. Those two atoms are 2.77 Å apart.", "largest_force_eV_per_Å": 0.03, "triplet_above_the_closed_shell_at_this_structure_and_k_point_eV": 0.91, "nearest_and_most_shifted_atoms": {"columns": "atom, x, y and z (Å from the defect's middle), and initial-state shift (eV; Cu 2p, Si 2p and Sn 3d) from its own site in the perfect crystal, or for one of the defect's own atoms from its reference", "rows": ["Sn1 1.386 0.000 0.003 +0.46", "Cu2 -1.385 0.000 -0.003 -0.11", "Si3 -2.809 -1.399 -1.394 +0.55", "Si4 -2.807 1.396 1.401 +0.55", "Si5 -0.114 1.493 -1.490 +0.43", "Si6 -0.120 -1.493 1.496 +0.44", "Si7 2.796 -1.481 -1.479 +0.20", "Si8 2.796 1.483 1.485 +0.20", "Si9 -4.150 -0.001 0.004 +0.48", "Si10 -1.435 0.004 -2.769 +0.46", "Si11 -1.435 2.773 -0.001 +0.46", "Si12 -1.437 -2.774 0.007 +0.46", "Si13 -1.437 -0.004 2.777 +0.45", "Si14 4.084 0.004 2.761 +0.21", "Si15 4.084 -2.757 0.000 +0.21", "Si16 4.084 2.758 0.005 +0.21"]}, "references": {"Cu_i(+1)": "One Cu lies between the sites, with 10 Si at 2.41 to 2.77 Å.", "Sn_Si(0)": "One Sn lies on a 4-fold site of Si, with 4 Si at 2.53 Å."}, "primitive_cell_Å": ["0.0000 2.7221 -2.7221", "-2.7221 -2.7221 0.0000", "0.0000 2.7221 2.7221"], "supercell_matrix": [[-3, -6, -3], [-3, 0, 3], [-3, 0, -3]], "nearest_image_Å": 16.3}, "run_times": ["r²SCAN relaxation in VASP, with core levels and a triplet's single point, 3 runs (216 to 217 atoms): 569 to 1,435 s each on 16 vCPUs (AMD EPYC, Intel Xeon).", "r²SCAN relaxation of the perfect cell in VASP, with core levels (216 atoms): 389 s on 16 vCPUs (AMD EPYC).", "r²SCAN single point in VASP, and its Bader charges in critic2 (216 atoms): 1,097 s on 16 vCPUs (AMD EPYC).", "r²SCAN single points without a core hole and with each, in VASP, from a semilocal warm-up, 4 runs (216 to 217 atoms): 558 to 2,475 s each on 16 vCPUs (AMD EPYC, Intel Xeon).", "HSE06 single point without a core hole, in VASP, from a semilocal warm-up, 4 runs (216 to 217 atoms): 1,066 to 1,263 s each on 16 vCPUs (AMD EPYC).", "HSE06 single point with a core hole, in VASP, from a semilocal warm-up, 6 runs (216 to 217 atoms): 1,103 to 2,151 s each on 16 vCPUs (AMD EPYC).", "PBEsol single points without a core hole and with each, in VASP, from a semilocal warm-up, 4 runs (216 to 217 atoms): 348 to 826 s each on 16 vCPUs (AMD EPYC, Intel Xeon).", "PBEsol single point without a core hole, in VASP, from a semilocal warm-up (216 atoms): 176 s on 16 vCPUs (AMD EPYC)."]}